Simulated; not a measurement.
{"formula": "NiC2N2H4S4", "space_group": "P2_1/c", "property": "refractive index and optical absorption", "method": {"name": "r²SCAN+rVV10 by independent particles, moved to HSE06's gap, without excitons, local fields, phonons or spin–orbit coupling", "program": "dft", "known_error": "In our tests on three crystals of molecules or rare-gas atoms the refractive index was 6 to 9% too high, partly because their relaxed cells are denser than the measured ones."}, "notes": ["The onsets rest on HSE06's gap, which is too narrow in such crystals, and leave out excitons, which lower a real edge and so take back much of that error, or reverse it. In our two tests, that gap lay 0.3 and 0.4 eV above the measured edge of absorption.", "Coordinates of k are in the reciprocal axes of the conventional cell."], "caution": "Some of these results are doubtful; see the notes after them.", "structure": {"cell": {"a": 8.903, "b": 9.428, "c": 11.218, "beta": 128.76}, "sites": [["Ni", "4e", 0.2153, 0.1058, 0.1727], ["C", "4e", 0.0988, 0.7025, 0.372], ["C", "4e", 0.465, 0.5108, 0.2766], ["N", "4e", 0.2546, 0.7512, 0.895], ["N", "4e", 0.3129, 0.0428, 0.7541], ["H", "4e", 0.2149, 0.1021, 0.6599], ["H", "4e", 0.2655, 0.7447, 0.3103], ["H", "4e", 0.3, 0.0392, 0.8381], ["H", "4e", 0.3513, 0.6892, 0.9874], ["S", "4e", 0.0526, 0.723, 0.4985], ["S", "4e", 0.0844, 0.1116, 0.2857], ["S", "4e", 0.3583, 0.1092, 0.0688], ["S", "4e", 0.4839, 0.5062, 0.8469]], "relaxed_in": "r²SCAN+rVV10", "starting_structure": "a measured one from the Crystallography Open Database"}, "values": {"refractive_index_at_long_wavelengths": 2.06, "electronic_permittivity": 4.23, "refractive_index_at_589_nm": 2.14, "refractive_index_at_589_nm_by_polarisation": {"along b": 1.92, "nearly perpendicular to the ab plane": 2.14, "at 6° from a": 2.35}, "birefringence_at_long_wavelengths": 0.379, "birefringence_at_589_nm": 0.436, "abbe_number": 15, "onset_of_direct_absorption_at_1_per_μm_eV": 3.25, "onset_above_band_gap_eV": 0.02, "onset_of_direct_absorption_at_10_per_μm_eV": 3.74, "direct_absorption_at_589_nm_per_μm": 0, "efficiency_of_an_ideal_solar_cell_0.5_μm_thick_by_direct_absorption_percent": 2.5}, "ground_state": {"method": "r²SCAN+rVV10", "program": "dft", "energy_above_hull_meV_per_atom": 132, "magnetic_order": "none"}, "notes_on_the_results": {"notes": ["Every transition is moved up by 1.66 eV, which makes the least direct gap 3.23 eV, as in HSE06. That is also its band gap.", "The transition across r²SCAN+rVV10's least direct gap, at a point near k = (0.3, 0.06, −0.22), is forbidden or nearly so: its Kane energy 2|p|²/m is under 0.01 eV. The first transition at that point whose mean Kane energy is 1 eV or more lies 1.78 eV higher.", "The polarisations' onsets lie close together: their spread, from where one reaches 1 per μm to where all do, is 0.05 eV.", "Up to 10 eV, the mean ε₂, smoothed by 0.1 eV, has peaks of 2.3 at 4.2 eV, 6.1 at 5.2 eV, 6.5 at 6.1 eV and 4.4 at 6.7 eV.", "The shift exceeds the gap that it corrects, so the strength of the absorption near the edge is uncertain.", "The remaining notes are on the crystal's structure and ground state.", "In our tests on crystals of molecules, so narrow a gap in r²SCAN+rVV10 was typically 40 to 50% narrower than HSE06's."]}, "run_times": {"this_property": ["HSE06 single point with band energies (52 atoms, 16 k-points, bands at 6 k-points): 72 s on 32 vCPUs (Intel Xeon).", "r²SCAN+rVV10 single point with independent-particle optics (52 atoms, 30 k-points, 304 bands, k·p interpolation between the k-points): 37 s on 16 vCPUs (AMD EPYC).", "r²SCAN+rVV10 single point with independent-particle optics (52 atoms, 30 k-points, 1 k-point for the optics, 94 empty bands): 51 s on 16 vCPUs (Intel Xeon).", "Together these used 62 vCPU-minutes."]}}